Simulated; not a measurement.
{"formula": "AlTa2O6", "space_group": "P4_2/mnm", "property": "shifts of the vibrations at Γ with pressure", "method": {"name": "harmonic modes at Γ, from force constants by displacements in r²SCAN, in cells with 2% less and more volume, with the shape and atoms relaxed, in the same magnetic order", "program": "The DFT code, with our own scripts for the modes and their slopes", "known_error": "We haven't tested a magnet's slopes against measurement, but in 14 insulators without moments, half of 62 measured slopes, all under 10 cm⁻¹ per GPa, were met within 0.4."}, "notes": ["A Grüneisen parameter is −d ln ν/d ln V, and a slope is that times the frequency over the bulk modulus, both at zero pressure and 0 K.", "In our tests, two codes' Grüneisen parameters differed by up to 0.15 for lines above 170 cm⁻¹, and mostly by up to 0.4 for those from 90 to 150, and none under 90 was compared. For a line near 90 cm⁻¹ that pressure softens fast, they were −5.9 and −4.4.", "Polar modes are taken at their transverse frequencies.", "The values leave out spin–orbit coupling.", "The remaining notes are on the crystal's structure and ground state.", "r²SCAN can choose the wrong magnetic order, or give one to a crystal that really has none."], "caution": "The crystal's structure or ground state is in some doubt; see the notes after the results.", "values": {"highest_mode_slope_cm-1_per_GPa": 4.7, "highest_mode_gruneisen_parameter": 1.44, "least_gruneisen_parameter_of_modes_from_50_cm-1": -5.0, "modes": [{"frequency_cm-1": 85, "symmetry": "Eg", "allowed_in": "Raman", "gruneisen_parameter": 1.2, "slope_cm-1_per_GPa": 0.4, "kinetic_energy_and_motion": "Ta 98%"}, {"frequency_cm-1": 119, "symmetry": "B1u", "allowed_in": "neither Raman nor infrared", "gruneisen_parameter": -0.2, "slope_cm-1_per_GPa": -0.1, "kinetic_energy_and_motion": "Ta 90%"}, {"frequency_cm-1": 142, "symmetry": "Eu", "allowed_in": "infrared", "gruneisen_parameter": 0.3, "slope_cm-1_per_GPa": 0.1, "kinetic_energy_and_motion": "Ta 77%"}, {"frequency_cm-1": 157, "symmetry": "B1g", "allowed_in": "Raman", "gruneisen_parameter": -5.0, "slope_cm-1_per_GPa": -3.0, "kinetic_energy_and_motion": "O 100%"}, {"frequency_cm-1": 187, "symmetry": "Eg", "allowed_in": "Raman", "gruneisen_parameter": 0.35, "slope_cm-1_per_GPa": 0.2, "kinetic_energy_and_motion": "Ta 94%"}, {"frequency_cm-1": 209, "symmetry": "B2g", "allowed_in": "Raman", "gruneisen_parameter": 1.18, "slope_cm-1_per_GPa": 0.9, "kinetic_energy_and_motion": "Ta 91%"}, {"frequency_cm-1": 220, "symmetry": "Eu", "allowed_in": "infrared", "gruneisen_parameter": 1.73, "slope_cm-1_per_GPa": 1.5, "kinetic_energy_and_motion": "O 76%, Ta 21%"}, {"frequency_cm-1": 221, "symmetry": "A2g", "allowed_in": "neither Raman nor infrared", "gruneisen_parameter": -2.07, "slope_cm-1_per_GPa": -1.8, "kinetic_energy_and_motion": "O 100%"}, {"frequency_cm-1": 233, "symmetry": "A1g", "allowed_in": "Raman", "gruneisen_parameter": 0.74, "slope_cm-1_per_GPa": 0.7, "kinetic_energy_and_motion": "Ta 97%"}, {"frequency_cm-1": 279, "symmetry": "A1u", "allowed_in": "neither Raman nor infrared", "gruneisen_parameter": -0.58, "slope_cm-1_per_GPa": -0.6, "kinetic_energy_and_motion": "O 100%"}, {"frequency_cm-1": 290, "symmetry": "A2u", "allowed_in": "infrared", "gruneisen_parameter": 2.49, "slope_cm-1_per_GPa": 2.8, "kinetic_energy_and_motion": "O 74%, Ta 23%; stretches Ta–O"}, {"frequency_cm-1": 304, "symmetry": "Eu", "allowed_in": "infrared", "gruneisen_parameter": -0.21, "slope_cm-1_per_GPa": -0.2, "kinetic_energy_and_motion": "O 87%"}, {"frequency_cm-1": 306, "symmetry": "Eg", "allowed_in": "Raman", "gruneisen_parameter": 0.42, "slope_cm-1_per_GPa": 0.5, "kinetic_energy_and_motion": "O 96%"}, {"frequency_cm-1": 329, "symmetry": "B1u", "allowed_in": "neither Raman nor infrared", "gruneisen_parameter": 2.14, "slope_cm-1_per_GPa": 2.7, "kinetic_energy_and_motion": "O 79%, Al 18%; stretches Ta–O"}, {"frequency_cm-1": 374, "symmetry": "Eu", "allowed_in": "infrared", "gruneisen_parameter": 1.59, "slope_cm-1_per_GPa": 2.3, "kinetic_energy_and_motion": "Al 81%; stretches Al–O"}, {"frequency_cm-1": 388, "symmetry": "B2u", "allowed_in": "neither Raman nor infrared", "gruneisen_parameter": -0.02, "slope_cm-1_per_GPa": 0.0, "kinetic_energy_and_motion": "O 100%"}, {"frequency_cm-1": 417, "symmetry": "B1g", "allowed_in": "Raman", "gruneisen_parameter": 0.42, "slope_cm-1_per_GPa": 0.7, "kinetic_energy_and_motion": "O 100%"}, {"frequency_cm-1": 428, "symmetry": "Eg", "allowed_in": "Raman", "gruneisen_parameter": 1.75, "slope_cm-1_per_GPa": 2.9, "kinetic_energy_and_motion": "O 98%; stretches Ta–O"}, {"frequency_cm-1": 436, "symmetry": "Eu", "allowed_in": "infrared", "gruneisen_parameter": 2.12, "slope_cm-1_per_GPa": 3.6, "kinetic_energy_and_motion": "Al 82%; stretches Al–O"}, {"frequency_cm-1": 441, "symmetry": "A2u", "allowed_in": "infrared", "gruneisen_parameter": 2.11, "slope_cm-1_per_GPa": 3.6, "kinetic_energy_and_motion": "Al 91%; stretches Al–O"}, {"frequency_cm-1": 452, "symmetry": "Eg", "allowed_in": "Raman", "gruneisen_parameter": 2.57, "slope_cm-1_per_GPa": 4.5, "kinetic_energy_and_motion": "O 98%; stretches Ta–O and Al–O"}, {"frequency_cm-1": 463, "symmetry": "A2g", "allowed_in": "neither Raman nor infrared", "gruneisen_parameter": 0.41, "slope_cm-1_per_GPa": 0.7, "kinetic_energy_and_motion": "O 100%"}, {"frequency_cm-1": 472, "symmetry": "B1u", "allowed_in": "neither Raman nor infrared", "gruneisen_parameter": 1.39, "slope_cm-1_per_GPa": 2.5, "kinetic_energy_and_motion": "Al 55%, O 39%"}, {"frequency_cm-1": 488, "symmetry": "A2u", "allowed_in": "infrared", "gruneisen_parameter": 1.62, "slope_cm-1_per_GPa": 3.1, "kinetic_energy_and_motion": "O 99%; stretches Ta–O"}, {"frequency_cm-1": 498, "symmetry": "A1g", "allowed_in": "Raman", "gruneisen_parameter": 1.76, "slope_cm-1_per_GPa": 3.4, "kinetic_energy_and_motion": "O 97%; stretches Ta–O and Al–O"}, {"frequency_cm-1": 501, "symmetry": "Eu", "allowed_in": "infrared", "gruneisen_parameter": 2.04, "slope_cm-1_per_GPa": 4.0, "kinetic_energy_and_motion": "O 97%; stretches Al–O and Ta–O"}, {"frequency_cm-1": 503, "symmetry": "B1u", "allowed_in": "neither Raman nor infrared", "gruneisen_parameter": 2.04, "slope_cm-1_per_GPa": 4.0, "kinetic_energy_and_motion": "O 79%, Al 21%; stretches Al–O and Ta–O"}, {"frequency_cm-1": 518, "symmetry": "Eu", "allowed_in": "infrared", "gruneisen_parameter": 1.91, "slope_cm-1_per_GPa": 3.8, "kinetic_energy_and_motion": "O 92%; stretches Ta–O"}, {"frequency_cm-1": 529, "symmetry": "Eg", "allowed_in": "Raman", "gruneisen_parameter": 1.56, "slope_cm-1_per_GPa": 3.2, "kinetic_energy_and_motion": "O 99%; stretches Ta–O"}, {"frequency_cm-1": 554, "symmetry": "B2g", "allowed_in": "Raman", "gruneisen_parameter": 1.68, "slope_cm-1_per_GPa": 3.6, "kinetic_energy_and_motion": "O 97%; stretches Al–O and Ta–O"}, {"frequency_cm-1": 644, "symmetry": "A1g", "allowed_in": "Raman", "gruneisen_parameter": 2.02, "slope_cm-1_per_GPa": 5.0, "kinetic_energy_and_motion": "O 100%; stretches Ta–O"}, {"frequency_cm-1": 657, "symmetry": "B1u", "allowed_in": "neither Raman nor infrared", "gruneisen_parameter": 2.23, "slope_cm-1_per_GPa": 5.7, "kinetic_energy_and_motion": "O 99%; stretches Ta–O"}, {"frequency_cm-1": 707, "symmetry": "B2g", "allowed_in": "Raman", "gruneisen_parameter": 1.48, "slope_cm-1_per_GPa": 4.1, "kinetic_energy_and_motion": "O 94%; stretches Ta–O"}, {"frequency_cm-1": 724, "symmetry": "Eu", "allowed_in": "infrared", "gruneisen_parameter": 1.99, "slope_cm-1_per_GPa": 5.6, "kinetic_energy_and_motion": "O 94%; stretches Ta–O and Al–O"}, {"frequency_cm-1": 757, "symmetry": "A2u", "allowed_in": "infrared", "gruneisen_parameter": 1.78, "slope_cm-1_per_GPa": 5.2, "kinetic_energy_and_motion": "O 100%; stretches Ta–O"}, {"frequency_cm-1": 764, "symmetry": "A1g", "allowed_in": "Raman", "gruneisen_parameter": 1.65, "slope_cm-1_per_GPa": 4.9, "kinetic_energy_and_motion": "O 100%; stretches Ta–O and Al–O"}, {"frequency_cm-1": 835, "symmetry": "B2g", "allowed_in": "Raman", "gruneisen_parameter": 1.44, "slope_cm-1_per_GPa": 4.7, "kinetic_energy_and_motion": "O 100%; stretches Ta–O"}], "bulk_modulus_GPa": 258, "percent_change_of_axes_for_1_percent_of_volume": {"a": 0.36, "c": 0.28}}, "structure": {"cell": {"a": 4.632, "c": 8.98}, "sites": [["Al", "2a", 0, 0, 0], ["Ta", "4e", 0, 0, 0.3392], ["O", "4f", 0.2859, 0.2859, 0], ["O", "8j", 0.3053, 0.3053, 0.3398]], "relaxed_in": "r²SCAN", "starting_structure": "a calculated one from the Alexandria database"}, "ground_state": {"method": "r²SCAN", "program": "dft", "energy_above_hull_meV_per_atom": 34, "magnetic_order": "antiferromagnetic"}, "notes_on_the_results": {"notes": ["A separate calculation of its harmonic spectrum, by frozen waves, found no imaginary mode at its own wavevectors.", "The remaining notes are on the crystal's structure and ground state.", "Where a spin is spread over several atoms, as here, the gap in r²SCAN was typically about half of HSE06's in our tests."]}, "run_times": {"this_property": ["r²SCAN relaxation in a fixed cell, 5 runs (18 atoms, 192 k-points, spin-polarised): from 13 s (1 step) to 26 s (5 steps) on 16 vCPUs (AMD EPYC), summing to 95 s.", "r²SCAN finite-difference Γ-point phonons with their ground state, 3 runs (18 atoms, 192 k-points, spin-polarised): 4.7 to 8.9 min each on 16 vCPUs, summing to 19 min.", "Together these used 5.6 vCPU-hours."]}}